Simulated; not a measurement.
{"formula": "Fe3Ga", "space_group": "Pm-3m", "property": "dilute substitutional solute", "of": {"solute": "Al"}, "method": {"name": "r²SCAN supercell, relaxed in a fixed cell and corrected for its strain", "program": "dft", "known_error": "In pure non-magnetic metals, plain r²SCAN missed 22 measured heats of solution by 0.13 eV on average and up to 0.5, 32 changes of volume by 0.6 Å³ and up to 3.8, with transition metals' the worst, and 18 bindings with a vacancy by 0.07 eV and up to 0.2, and all three heats at saturation were 0.3 to 0.7 eV too high; no compound was checked; no magnet was checked in this functional."}, "notes": ["One atom of Al took the place of one of Ga or Fe in a ferromagnetic supercell of 64 atoms that repeats every 10.3 Å, and the atoms were relaxed in the fixed cell. Each of two unlike sites was calculated.", "The remaining notes are on the crystal's structure and ground state.", "r²SCAN can give a metal moments that are too large, or that the real one lacks, and can choose the wrong order."], "values": {"replaces": "Ga", "heat_of_solution_from_its_element_eV": -0.64, "chemical_potential_of_the_replaced_atom_for_that_heat_from_its_element_eV": -0.46, "heat_of_solution_at_saturation_eV": 0.06, "change_of_volume_Å3_per_solute_atom": 0.1, "solute_moment_μB": -0.2}, "structure": {"cell": {"a": 3.642}, "sites": [["Fe", "3c", 0, 0.5, 0.5], ["Ga", "1a", 0, 0, 0]], "relaxed_in": "r²SCAN", "starting_structure": "a measured one from the Crystallography Open Database"}, "ground_state": {"method": "r²SCAN", "program": "dft", "energy_above_hull_meV_per_atom": 0, "magnetic_order": "ferromagnetic"}, "notes_on_the_results": {"notes": ["Its heat of solution on Ga is −0.64 eV, counted from fcc Al (space group Fm-3m), so dissolving it gives off heat. That is for the growth of the host that favours the solute most, with a chemical potential, counted from the element at 0 K, of −0.46 eV for Ga, in equilibrium with solid Fe₅Ga (structure by analogy). The heat would be −0.04 eV on Fe, in the growth that favours each. So those differences needn't be site preferences. The Al prefers the site of Ga to that of Fe by 0.72 eV where the host is grown poorest in Ga, and the site of Ga to that of Fe by 0.24 eV where it is poorest in Fe. At saturation the heat on Ga is 0.06 eV, with chemical potentials, counted from the elements at 0 K, of −0.47 eV for Al and −0.22 eV for Ga, in equilibrium with solid Fe₃Al from our own calculations. That heat depends on how stable solid Fe₃Al really is, for which only a predicted structure was used. The higher the heat at saturation, the less dissolves.", "With the Al on Ga, relaxing moves the nearest atoms: 12 Fe by under 0.01 Å. The Al stays on the site, and as nearest neighbours has 12 Fe at 2.57 Å. By the cell's stress and the host's bulk modulus, each atom of Al would hardly change the crystal's volume, by 0.1 Å³. The Al has a moment of 0.19 μB, against the host's. It changes the crystal's net moment by −0.07 μB.", "On Fe the Al would change the volume by +3.0 Å³, has next to no moment, and has 8 Fe at 2.58 Å and 4 Ga at 2.63 Å.", "No site between the atoms was calculated. Each cell was relaxed again after the Al had been pushed 0.3 Å off its place, so that no symmetry could hold it. That gained no more than 0.02 eV. A lower form may still have been missed. Zero-point motion and the entropy of vibrations are left out."]}, "run_times": {"this_property": ["Choice of a supercell: 3 s on 16 vCPUs (AMD EPYC).", "r²SCAN single point, 3 runs (4 atoms, 3,456 k-points, spin-polarised): 10 to 12 s each on 4 vCPUs (AMD EPYC), summing to 34 s.", "r²SCAN single point, 2 runs (64 atoms, 6×6×6 k-mesh, spin-polarised): 2.1 to 4.4 min each on 16 vCPUs (AMD EPYC).", "r²SCAN relaxation in a fixed cell, 6 runs (64 atoms, 3×3×3 k-mesh, spin-polarised): from 35 s (2 steps) to 5.8 min (5 steps) on 16 vCPUs (AMD EPYC), summing to 15 min.", "Together these used 5.7 vCPU-hours.", "Its runs, timed or not, include those on the perfect crystal, but not any shared ones behind its elements' energies and its competing phases."]}}